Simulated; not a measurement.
{"formula": "LiLaCl4", "space_group": "I4_1/a", "property": "band gap", "method": {"name": "HSE06, without phonons or spin–orbit coupling, but for the values that name the coupling", "program": "dft"}, "notes": ["Coordinates of k are in the reciprocal axes of the conventional cell."], "values": {"band_gap_eV": 6.21, "gap_type": "indirect", "valence_top_at": "Γ", "conduction_bottom_at": "zone-boundary point k = (0.5, 0.5, 0)", "least_direct_gap_eV": 6.32, "least_direct_gap_at": "Γ", "band_gap_with_spin_orbit_eV": 6.11}, "structure": {"origin_choice": 2, "cell": {"a": 6.552, "c": 13.622}, "sites": [["Li", "4a", 0, 0.25, 0.125], ["La", "4b", 0, 0.25, 0.625], ["Cl", "16f", 0.1658, 0.0231, 0.7931]], "relaxed_in": "r²SCAN+rVV10", "starting_structure": "a calculated one, made by putting other elements into a structure from the Materials Project or the Crystallography Open Database and relaxing it with the learned potential PET-OMat"}, "ground_state": {"method": "r²SCAN+rVV10", "program": "dft", "energy_above_hull_meV_per_atom": 23, "band_gap_eV": 4.64, "magnetic_order": "none"}, "notes_on_the_results": {"notes": ["The gap with spin–orbit coupling is HSE06's, less the 0.10 eV that the coupling takes from the gap in r²SCAN on this structure."], "on_the_method": {"known_error": "In our tests on 19 halides to which it gave over 6 eV, HSE06 was 2 eV narrower than the measured gap on average."}}, "run_times": {"this_property": ["HSE06 single point with band energies (12 atoms, 16 k-points, bands at 4 k-points): 9 s on 16 vCPUs (Intel Xeon).", "r²SCAN single point, 2 runs (12 atoms): 6 s (32 k-points) and 9 s (128 k-points) on 4 vCPUs (Intel Xeon).", "r²SCAN single point with band energies, 2 runs (12 atoms, 32 k-points): 12 s (bands at 26 k-points) and 15 s (bands at 49 k-points) on 4 vCPUs (Intel Xeon).", "r²SCAN+SOC single point with band energies (12 atoms, 32 k-points, with a search for the band edges over many further k-points): 8 s on 16 vCPUs (Intel Xeon).", "Together these used 7.3 vCPU-minutes.", "Of these, the runs added for a study of the band edges with spin–orbit coupling (methods run: r²SCAN, r²SCAN+SOC) used 4.9 vCPU-minutes.", "A calculation may also rest on runs that weren't added for it."]}}